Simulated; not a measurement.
{"material": "amorphous SiO₂/largely crystalline HfO₂ with an oxide layer of 75% Sr and 25% Eu", "family": "dipole layers between amorphous silica and largely crystalline hafnia", "design": {"dopant": "Eu", "codopant": "Sr", "share": 75}, "added_cations_1e14_per_cm2": {"Eu": 1.81, "Sr": 5.44}, "method": "Learned potentials made this structure. NEP89 quenched the two films, and PET-MAD relaxed them, and then, with every mass set to 25 u, melted the middle of the stack at 5000 K, held it at 3200 K for 4.5 ps, cooled it to 1400 K in 9 ps and then to 100 K, and relaxed it. r²SCAN in VASP at 420 eV (PAW, Γ point, dipole correction) then relaxed it for up to 12 steps, towards 0.12 eV/Å. Atoms tagged 0 stayed where the potentials put them, and those tagged 2 moved as one body. A threshold shift is the vacuum step of a blank, which is the same stack with a layer of HfO₂, less this stack's. The learned potential is poor for open 4f shells, so it melted Y in place of Eu, and only the DFT relaxation tells the two apart. There Eu is trivalent, with its 4f electrons held in the core, so their levels are left out of the gap. Our DFT code has no PAW file of Eu, Gd or Yb with 4f in the core, so VASP calculated these cells. The undoped ones are our DFT code's.", "check_against_measurements": "This method missed its check: for six elements, differences between mean shifts were 0.32 V off, where 0.25 was allowed and predicting no change gives 0.44. That supports a large change's direction, and not its size. The other quantities are unchecked. No measured shift was compared for Eu. Measured with Sr alone, in other stacks: the most negative of five caps of unknown dose (Kirsch et al., Applied Physics Letters, 2008), whose shifts were 0.25 to 0.6 V in size (Sivasubramani et al., VLSI Symposium 2007).", "limits": "There is no silicon channel, gate metal or fixed charge, and the layer was put at the interface by hand. The potentials have no explicit long-range electrostatics. PET-MAD's energies favour large dipoles more than r²SCAN's do, so it probably exaggerates differences between layers. The slab's free faces can set its gap. The melt's height is fixed by an assumed volume for each oxide, which the added thickness mostly repeats.", "note": "This is one small glass. Its step scatters from glass to glass by 0.6 to 1.2 V, depending on the layer, so only the mean of many is a prediction. A state's shares are of its weight inside VASP's PAW spheres, and another division would give other shares.", "zero_of_the_shifts": "The blank only adds HfO₂ to HfO₂, which should shift nothing, yet its vacuum step lies 0.26 ± 0.05 V from that of the stack with no layer, for an unknown cause. So the zero of these shifts is unsure by about that much, and those from the blank were mostly more negative than the measured ones.", "threshold_shift_of_all_cells_V": {"mean": -1.008, "standard_error": 0.083, "cells": 128, "mean_from_the_stack_with_no_layer": -0.743}, "r2SCAN": {"vacuum_step_hafnia_less_silica_eV": -0.264, "slab_gap_eV": 4.022, "highest_filled_state_shares": {"O": 0.91, "Si": 0.0, "Hf": 0.09, "Sr": 0.0, "Eu": 0.0}, "lowest_empty_state_shares": {"O": 0.39, "Si": 0.13, "Hf": 0.21, "Sr": 0.06, "Eu": 0.2}, "threshold_shift_V": -1.381, "largest_force_left_eV_per_angstrom": 0.108, "dopants": {"Eu": {"effective_coordination_number": 6.18, "oxygen_bond_angstrom": 2.357, "share_of_its_oxygens_on_Si": 0.29, "share_of_its_oxygens_on_Hf": 0.79}, "Sr": {"effective_coordination_number": 5.31, "oxygen_bond_angstrom": 2.505, "share_of_its_oxygens_on_Si": 0.48, "share_of_its_oxygens_on_Hf": 0.68}}, "Si_O_Si_bridges": 42, "oxygens_on_one_Si": 12, "O_O_bonds": 0}, "structure_from_the_learned_potentials": {"cell_angstrom": [10.5, 10.5, 29.0], "elements": "O O O O O O Si Si Si O O O Si O Si Si Si Si O O O O O Si O O O Si O O Si O O O Si O O O Si O O Si O O O O O Si Si O Si O O O O O Si O O Si O Si O Si Si Si O O Si O O O O Hf Hf O Hf Hf O O Hf O O O Hf O O O O O O O Hf O Hf O O O O O Hf Hf O O O Hf Hf Hf O Hf O Hf O O O Hf O Hf O O O O O Hf O O O O O Hf O O Hf O Hf O O O Hf O O Hf Hf O Sr Eu Sr Sr O O O Eu Sr Sr O O Sr O O O O", "tags": "11001100000011010001100001110101101101101100000100001011100001010101011112222112122221212122212121222122211211112112121221211112221211111111221211111111111111111", "positions_angstrom": [[2.959, 4.617, 13.1], [3.049, 5.706, 10.601], [2.245, 6.961, 5.867], [9.739, 0.756, 5.081], [0.713, 1.215, 10.925], [7.129, 10.068, 10.021], [4.377, 3.445, 6.649], [8.325, 4.834, 6.429], [2.793, 5.748, 6.796], [3.972, 4.904, 6.016], [1.731, 2.239, 8.719], [9.006, 8.667, 5.408], [5.265, 8.351, 13.799], [9.85, 2.17, 13.741], [6.05, 4.673, 8.657], [8.243, 1.99, 13.606], [5.438, 9.182, 6.485], [8.047, 7.608, 6.206], [8.058, 1.578, 6.852], [2.425, 9.821, 11.561], [3.99, 8.046, 10.262], [2.16, 9.079, 7.618], [0.265, 2.458, 6.657], [9.608, 6.411, 8.44], [4.755, 3.789, 8.209], [6.969, 3.918, 9.835], [4.897, 4.532, 15.428], [0.87, 10.12, 11.167], [3.973, 8.956, 5.81], [8.607, 4.692, 11.905], [6.451, 1.424, 6.729], [7.512, 2.419, 12.164], [2.275, 3.292, 11.05], [10.213, 9.863, 7.288], [9.916, 4.897, 10.969], [10.339, 3.577, 10.122], [1.187, 9.284, 5.21], [5.49, 6.012, 9.393], [7.394, 2.445, 16.481], [9.506, 5.06, 7.542], [9.474, 6.112, 10.007], [2.274, 4.826, 11.699], [5.422, 9.258, 8.128], [1.712, 4.614, 7.267], [3.032, 2.526, 6.535], [6.487, 8.022, 6.079], [5.645, 2.652, 6.017], [3.972, 6.581, 9.59], [9.346, 2.083, 5.991], [3.34, 6.514, 8.108], [2.411, 8.58, 6.082], [6.914, 4.845, 7.276], [7.97, 0.416, 13.75], [8.411, 7.38, 7.814], [0.529, 9.397, 9.766], [10.367, 9.694, 12.326], [1.111, 2.552, 10.173], [0.404, 7.352, 8.211], [8.251, 6.157, 5.492], [1.647, 2.975, 7.29], [6.047, 0.08, 5.926], [3.93, 9.407, 11.121], [5.942, 1.275, 8.262], [7.211, 3.891, 11.465], [10.173, 9.781, 5.667], [5.856, 10.426, 9.191], [8.738, 3.546, 5.507], [4.556, 0.143, 10.254], [0.667, 8.96, 8.232], [5.958, 4.451, 12.248], [4.965, 9.333, 15.087], [7.497, 3.63, 17.698], [0.078, 3.997, 18.022], [2.077, 4.407, 22.387], [9.074, 4.401, 22.393], [0.325, 0.266, 22.095], [0.33, 6.991, 23.488], [7.508, 8.306, 19.726], [9.542, 8.516, 15.231], [7.328, 5.516, 22.108], [0.585, 7.926, 16.125], [7.328, 0.267, 22.102], [5.579, 5.847, 23.919], [0.309, 2.987, 21.904], [3.826, 1.738, 23.488], [9.03, 4.297, 20.179], [2.075, 0.598, 23.905], [0.342, 9.57, 17.563], [5.574, 3.035, 23.873], [8.714, 5.434, 15.989], [2.085, 8.291, 23.851], [3.844, 8.24, 21.9], [0.321, 1.739, 23.487], [2.258, 4.005, 15.859], [3.835, 6.993, 23.488], [9.059, 9.482, 20.211], [9.081, 8.288, 23.865], [0.573, 1.281, 18.805], [2.081, 5.851, 23.911], [2.069, 3.037, 23.854], [5.58, 9.652, 22.384], [9.094, 5.417, 17.858], [9.077, 0.593, 23.913], [3.83, 0.267, 22.093], [5.585, 8.289, 23.863], [3.937, 2.898, 16.074], [9.266, 0.13, 18.44], [5.58, 4.402, 22.396], [8.804, 1.728, 19.673], [3.326, 10.425, 15.116], [7.635, 6.558, 18.781], [4.028, 2.856, 19.822], [5.572, 0.592, 23.911], [1.586, 9.542, 15.041], [3.506, 9.048, 18.017], [7.324, 1.739, 23.495], [3.476, 6.318, 19.398], [9.076, 9.652, 22.386], [3.143, 0.924, 16.784], [9.083, 5.845, 23.917], [3.834, 2.988, 21.907], [4.332, 7.047, 13.931], [3.832, 5.515, 22.103], [3.161, 5.775, 14.947], [3.272, 1.144, 19.444], [2.015, 3.85, 20.11], [7.606, 9.462, 18.129], [9.068, 3.036, 23.871], [7.322, 2.986, 21.91], [2.078, 9.656, 22.38], [0.214, 6.63, 17.702], [0.326, 5.513, 22.102], [3.67, 8.165, 19.806], [2.093, 9.351, 20.218], [2.068, 10.436, 18.468], [5.59, 8.926, 20.052], [3.874, 3.67, 17.987], [5.809, 1.777, 19.557], [0.118, 2.962, 19.758], [3.3, 6.439, 16.764], [0.324, 8.238, 21.902], [7.332, 6.992, 23.495], [7.279, 3.047, 19.79], [7.334, 8.237, 21.905], [7.935, 9.218, 11.95], [2.06, 5.201, 18.081], [5.388, 5.611, 17.929], [4.42, 2.578, 12.268], [5.839, 1.985, 16.473], [6.759, 7.878, 13.543], [8.495, 1.296, 16.839], [10.056, 10.394, 14.392], [0.063, 4.283, 14.832], [6.836, 5.551, 14.285], [0.7, 5.278, 11.883], [5.639, 4.284, 20.24], [5.464, 0.033, 17.923], [1.254, 6.481, 14.88], [3.661, 1.683, 14.305], [7.654, 2.938, 14.879], [4.757, 9.308, 12.516]]}, "structure_after_r2SCAN": {"cell_angstrom": [10.5, 10.5, 29.0], "elements": "O O O O O O Si Si Si O O O Si O Si Si Si Si O O O O O Si O O O Si O O Si O O O Si O O O Si O O Si O O O O O Si Si O Si O O O O O Si O O Si O Si O Si Si Si O O Si O O O O Hf Hf O Hf Hf O O Hf O O O Hf O O O O O O O Hf O Hf O O O O O Hf Hf O O O Hf Hf Hf O Hf O Hf O O O Hf O Hf O O O O O Hf O O O O O Hf O O Hf O Hf O O O Hf O O Hf Hf O Sr Eu Sr Sr O O O Eu Sr Sr O O Sr O O O O", "tags": "11001100000011010001100001110101101101101100000100001011100001010101011112222112122221212122212121222122211211112112121221211112221211111111221211111111111111111", "positions_angstrom": [[3.048, 4.46, 12.967], [3.042, 5.684, 10.556], [2.245, 6.961, 5.867], [9.739, 0.756, 5.081], [0.584, 1.199, 10.848], [7.224, 10.022, 9.962], [4.377, 3.445, 6.649], [8.325, 4.834, 6.429], [2.793, 5.748, 6.796], [3.972, 4.904, 6.016], [1.731, 2.239, 8.719], [9.006, 8.667, 5.408], [5.347, 8.202, 13.711], [9.927, 2.028, 13.54], [6.05, 4.673, 8.657], [8.33, 1.842, 13.376], [5.438, 9.182, 6.485], [8.047, 7.608, 6.206], [8.058, 1.578, 6.852], [2.448, 9.952, 11.446], [3.987, 8.043, 10.258], [2.16, 9.079, 7.618], [0.265, 2.458, 6.657], [9.608, 6.411, 8.44], [4.755, 3.789, 8.209], [7.03, 3.907, 9.745], [5.023, 4.226, 15.164], [0.853, 10.132, 11.165], [3.973, 8.956, 5.81], [8.608, 4.665, 11.87], [6.451, 1.424, 6.729], [7.627, 2.316, 11.942], [2.233, 3.246, 10.978], [10.213, 9.863, 7.288], [9.922, 4.889, 10.95], [10.304, 3.592, 10.053], [1.187, 9.284, 5.21], [5.497, 6.01, 9.395], [7.504, 2.192, 16.207], [9.506, 5.06, 7.542], [9.484, 6.134, 10.012], [2.291, 4.761, 11.631], [5.422, 9.258, 8.128], [1.712, 4.614, 7.267], [3.032, 2.526, 6.535], [6.487, 8.022, 6.079], [5.645, 2.652, 6.017], [3.976, 6.579, 9.586], [9.346, 2.083, 5.991], [3.34, 6.514, 8.108], [2.411, 8.58, 6.082], [6.914, 4.845, 7.276], [8.004, 0.282, 13.557], [8.411, 7.38, 7.814], [0.508, 9.364, 9.772], [10.462, 9.662, 12.376], [1.041, 2.53, 10.141], [0.404, 7.352, 8.211], [8.251, 6.157, 5.492], [1.647, 2.975, 7.29], [6.047, 0.08, 5.926], [3.926, 9.405, 11.112], [5.942, 1.275, 8.262], [7.257, 3.807, 11.369], [10.173, 9.781, 5.667], [5.927, 10.406, 9.188], [8.738, 3.546, 5.507], [4.677, 0.115, 10.305], [0.667, 8.96, 8.232], [5.979, 4.31, 12.138], [5.072, 9.126, 15.043], [7.619, 3.344, 17.435], [0.179, 3.702, 17.731], [2.198, 4.067, 22.069], [9.195, 4.061, 22.075], [0.446, -0.074, 21.777], [0.451, 6.65, 23.17], [7.614, 8.037, 19.428], [9.583, 8.185, 14.91], [7.449, 5.176, 21.79], [0.635, 7.646, 15.824], [7.449, -0.073, 21.784], [5.7, 5.507, 23.601], [0.43, 2.647, 21.586], [3.947, 1.398, 23.17], [9.148, 3.988, 19.876], [2.196, 0.258, 23.587], [0.37, 9.403, 17.123], [5.695, 2.695, 23.555], [8.844, 5.214, 15.786], [2.206, 7.95, 23.533], [3.965, 7.9, 21.582], [0.442, 1.399, 23.169], [2.412, 3.757, 15.662], [3.956, 6.652, 23.17], [9.192, 9.174, 19.899], [9.202, 7.948, 23.547], [0.691, 0.952, 18.584], [2.202, 5.511, 23.593], [2.19, 2.697, 23.536], [5.701, 9.312, 22.066], [9.233, 5.156, 17.644], [9.198, 0.252, 23.595], [3.951, -0.073, 21.775], [5.706, 7.949, 23.545], [4.06, 2.6, 15.82], [9.367, -0.145, 18.209], [5.701, 4.061, 22.078], [8.923, 1.442, 19.37], [3.392, 10.158, 14.747], [7.766, 6.293, 18.528], [4.176, 2.484, 19.524], [5.693, 0.252, 23.593], [1.677, 9.24, 14.804], [3.546, 8.715, 17.702], [7.445, 1.398, 23.177], [3.639, 6.038, 19.191], [9.197, 9.312, 22.068], [3.195, 0.624, 16.432], [9.204, 5.505, 23.599], [3.955, 2.648, 21.589], [4.491, 6.847, 13.816], [3.953, 5.174, 21.785], [3.355, 5.515, 14.788], [3.44, 0.788, 19.061], [2.14, 3.505, 19.82], [7.732, 9.205, 17.837], [9.189, 2.696, 23.553], [7.443, 2.645, 21.592], [2.199, 9.316, 22.062], [0.315, 6.4, 17.458], [0.448, 5.173, 21.784], [3.79, 7.894, 19.505], [2.192, 9.059, 19.902], [2.172, 10.129, 18.152], [5.704, 8.64, 19.731], [4.032, 3.337, 17.731], [5.956, 1.455, 19.221], [0.244, 2.661, 19.46], [3.574, 6.158, 16.577], [0.445, 7.898, 21.584], [7.454, 6.652, 23.177], [7.397, 2.734, 19.501], [7.455, 7.897, 21.587], [8.179, 9.032, 11.822], [2.203, 4.927, 17.852], [5.555, 5.27, 17.727], [4.447, 2.437, 12.048], [5.96, 1.693, 16.204], [6.82, 7.795, 13.305], [8.66, 1.037, 16.485], [9.999, 10.291, 14.613], [0.203, 4.032, 14.696], [6.96, 5.431, 14.137], [0.725, 5.239, 11.846], [5.757, 3.937, 19.945], [5.538, -0.316, 17.543], [1.433, 6.208, 14.714], [3.745, 1.464, 14.04], [7.729, 2.78, 14.647], [4.574, 9.229, 12.601]]}, "run_times": ["melt and quench of 2 cells with the learned potential PET-MAD, 64 runs (161 atoms): 1,931 to 5,747 s each on 4 vCPUs (AMD EPYC, Intel Xeon).", "r²SCAN relaxation in VASP, 128 runs (161 atoms): 1,063 to 5,224 s each on 16 vCPUs (AMD EPYC, Intel Xeon).", "HSE06 single point in VASP, 4 runs (161 atoms): 1,303 to 2,457 s each on 16 vCPUs (AMD EPYC, Intel Xeon)."]}